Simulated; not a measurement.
{"formula": "La14InSn", "space_group": "P4/mmm", "property": "orbital make-up of the electronic states", "method": {"name": "r²SCAN, with Löwdin's projections of the states", "program": "our DFT code", "known_error": "In our tests on 61 crystals, our DFT code and VASP agreed within 0.05 eV on a centre and 1 point on a share nine times in ten, but another choice of orbitals often changes a share by 10 to 60% of itself, and typically moves a centre by 0.1 eV, or by 0.3 for an early metal's d and 0.7 for a metal's p."}, "notes": ["Our DFT code projects the states on free atoms' orbitals, made orthogonal by Löwdin's method, and our own script averages over energy, so counts and shares are approximate.", "The values leave out spin–orbit coupling."], "caution": "The crystal's structure or ground state is in some doubt; see the notes after the results.", "values": {"filled_shells": null, "shares_at_the_fermi_level_percent": null}, "structure": {"cell": {"a": 7.315, "c": 10.466}, "sites": [["La", "1a", 0, 0, 0], ["La", "1c", 0.5, 0.5, 0], ["La", "2e", 0, 0.5, 0.5], ["La", "2f", 0, 0.5, 0], ["La", "8r", 0.2508, 0.2508, 0.2591], ["In", "1b", 0, 0, 0.5], ["Sn", "1d", 0.5, 0.5, 0.5]], "relaxed_in": "r²SCAN", "starting_structure": "a calculated one from the Alexandria database"}, "ground_state": {"method": "r²SCAN", "program": "our DFT code", "energy_above_hull_meV_per_atom": 16, "magnetic_order": "antiferromagnetic"}, "notes_on_the_results": {"notes": ["A run for this analysis departs from the ground state's: a moment differs by 0.43 μB. So one of the two isn't converged, or they are in different states. For that reason its figures, which follow, don't count as the crystal's values. Filled states per atom, of the shells that this analysis covers, with their centre, and in brackets their mean energies around the 10% and the 90% mark: La 5d, 2.3 electrons at −0.94 eV (−2.21 to −0.21); La 4f, 0.1 electrons at −0.63 eV (−1.59 to −0.10); In 5s, 1.2 electrons at −5.22 eV (−5.38 to −4.43); In 5p, 2.1 electrons at −1.27 eV (−2.12 to −0.42); Sn 5s, 1.4 electrons at −7.03 eV (−7.15 to −6.61); Sn 5p, 2.8 electrons at −1.85 eV (−2.45 to −0.72). Energies are from the Fermi level, and states are counted down to −12 eV, or −17 for La 5d, In 5s, In 5p, Sn 5s and Sn 5p. A shell may have gaps between its marks, and a little weight in a distant band can pull either one far out. The d shell of La is wide enough to take in part of its neighbours' states, so its count can be too high. The f shell of La is empty in the free atom, so what is counted in it is mixed in from other states, and depends much on the projection.", "A run for this analysis departs from the ground state's: a moment differs by 0.43 μB. So one of the two isn't converged, or they are in different states. For that reason its figures, which follow, don't count as the crystal's values. States at the Fermi level, per eV and per atom of each element: La 5d 0.974, La 4f 0.109, In 5s 0.015, In 5p 0.257, Sn 5s 0.012 and Sn 5p 0.161. So the states there are 81% La 5d, 9% La 4f, 2% In 5p, 1% Sn 5p and 7% in other orbitals. The d shell of La is wide enough to take in part of its neighbours' states, so its share can be too high. The f shell of La is empty in the free atom, so its share depends much on the projection. All the states, of both spins, per eV and atom: 1.052 at the Fermi level. Below it they average 1.188 over 0.3 eV and 1.367 over 1.5 eV, and above it 1.337 and 1.580. Within 1.5 eV of the Fermi level, and averaged over about 0.1 eV, that density is highest (1.89) at +0.80 eV. It is lowest (1.05) at the Fermi level.", "The remaining notes are on the crystal's structure and ground state.", "Only some starts reach its moments, and DFT often gives such a metal moments that the real one lacks, so this one's may not be real."]}, "run_times": {"this_property": ["Our DFT code, r²SCAN single point with density of states, 4 runs (32 atoms, 324-point k-mesh for the density of states, spin-polarised): from 7.3 min (75 k-points) to 43 min (192 k-points) on 16 vCPUs (AMD EPYC), summing to 78 min."]}}